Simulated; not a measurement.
{"material": "YPt₂ on Si(110)", "family": "metallic compounds on silicon and germanium", "design": {"semiconductor": "Si", "face": "(110)", "contact": "YPt2"}, "name": "YPt₂ on Si(110)", "semiconductor": "Si", "semiconductor_face": "(110)", "contact": "YPt2", "contact_structure": "relaxed from COD 2310882", "contact_space_group": "Fd-3m", "spin": "none, so any magnetic order is left out", "terminating_element": null, "segregated_element": null, "method": "Periodic cells of alternating semiconductor and contact, each with two interfaces and its own orientation of the contact, which takes the strain. The learned potential PET-MAD chose each cell's endings and arrangement. Our DFT code then relaxed all but the semiconductor's middle in r²SCAN (PAW, 480 eV). A barrier joins r²SCAN's Fermi level to the bulk's HSE06 band edges through the electrostatic potential in that middle, with spin–orbit coupling in the valence edge. It and the interface energy are means of the cell's two interfaces. The interface energy is against the bulk semiconductor and the strained contact, whose strain energy is the learned potential's, at the chemical potentials given, which are in the middle of any range that is left free, and against the pure element for any added atoms. That with no reservoir has each cell at the potentials that favour it least, of those that the two crystals allow. A relaxation has settled once its forces are under 0.12 eV/Å and the next step promises under 0.03 eV, or once they are under 0.35 eV/Å and two steps have gained under 0.03 eV.", "check_against_measurements": {"summary": "This method failed its comparison with measurements on such contacts. Against published barriers of 12 compound contacts on Si and Ge, half of them sputtered nitrides and most with one reading, it was 0.30 eV off (root mean square). The difference between two contacts was 0.36 eV off, which is worse than the 0.26 eV of predicting none, and had the right sign in only 7 of 18 pairs that differ by 0.2 eV or more. Three of the nitrides, including the worst miss, had an amorphous layer at the interface, which the calculation lacks, but it fails without them too. SiGe and interface energies are unchecked. So these values are this method's, and aren't known to be a real contact's.", "properties": {}}, "notes": ["every interface is clean and at 0 K; the search lets the outer 3 to 4 Å of each crystal mix, which for a reactive metal can take up most or all of the contact, as that may be only 11 Å thick", "the search is short and can miss the lowest arrangement, and the barriers have no image lowering or band bending", "the k-mesh is shifted to leave out the zone's centre, so states at a band's very edge aren't sampled; a negative barrier means that the Fermi level lies in the band, and its size is rough", "VASP supplied the band edges' small steps from the k-mesh to the true extrema, and the spin–orbit shift"], "caution": "Some of these results are doubtful; see the notes after them.", "electron_barrier_eV": 0.55, "hole_barrier_eV": 0.57, "hse06_band_gap_eV": 1.12, "interface_energy_J_per_m2": -0.04, "interface_energy_with_no_reservoir_J_per_m2": 0.17, "values_are": "means over the cells", "cells_without_a_result": 0, "barrier_standard_error_eV": 0.08, "barrier_standard_error_is": "from the 0.14 eV by which such a contact's cells usually scatter", "chemical_potentials_against_the_elements_eV": {"Si": 0.0, "Y": -1.78, "Pt": -0.89}, "cells": [{"contact_face": "(110)", "contact_strains_percent": [0.6, 0.6], "area_angstrom2": 41.8, "formula": "Pt20Si51Y10", "electron_barrier_eV": 0.51, "hole_barrier_eV": 0.61, "interface_energy_J_per_m2": -0.09, "k_mesh": [6, 4, 1], "largest_force_eV_per_angstrom": 0.054, "relaxation_settled": true, "thickest_mixed_layer_angstrom": 3.6, "contact_atoms": 30, "contact_atoms_over_3.6_angstrom_from_the_semiconductors": 14, "structure_from_the_learned_potential": {"lattice_angstrom": [[0.0, 5.44, 0.0], [-7.693, 0.0, 0.0], [2.368, 0.68, 37.69]], "species": ["Y", "Pt", "Pt", "Y", "Pt", "Pt", "Si", "Y", "Pt", "Si", "Si", "Si", "Si", "Si", "Si", "Si", "Si", "Si", "Si", "Si", "Si", "Si", "Si", "Si", "Si", "Si", "Si", "Si", "Si", "Si", "Si", "Si", "Si", "Si", "Si", "Si", "Si", "Si", "Si", "Si", "Si", "Si", "Si", "Si", "Si", "Si", "Si", "Si", "Si", "Si", "Si", "Si", "Si", "Si", "Si", "Pt", "Si", "Y", "Pt", "Si", "Pt", "Y", "Si", "Si", "Pt", "Y", "Pt", "Pt", "Pt", "Y", "Y", "Pt", "Pt", "Pt", "Pt", "Y", "Y", "Pt", "Pt", "Pt", "Pt"], "cartesian_positions_angstrom": [[-5.818, 2.592, -13.309], [-1.056, 4.046, -13.26], [-0.94, 1.36, -13.189], [-3.589, 5.409, -12.772], [-6.642, 5.252, -11.872], [-3.115, 2.554, -11.615], [-4.994, 3.823, -10.783], [-0.371, 3.088, -10.626], [-5.562, 1.672, -9.961], [-2.209, 1.269, -9.718], [-7.536, 0.332, -9.641], [-4.024, 5.355, -9.311], [-5.756, 2.673, -7.813], [-1.936, 2.71, -7.758], [-7.656, 4.141, -7.765], [-3.867, 4.01, -7.476], [-5.794, 1.375, -5.811], [-1.888, 1.376, -5.792], [-3.844, 0.052, -5.705], [0.002, -0.013, -5.783], [-3.846, 4.08, -3.846], [0.0, 4.08, -3.846], [-1.923, 2.72, -3.846], [-5.77, 2.72, -3.846], [-1.923, 1.36, -1.923], [-5.77, 1.36, -1.923], [0.0, 0.0, -1.923], [-3.846, 0.0, -1.923], [0.0, 4.08, 0.0], [-3.846, 4.08, 0.0], [-5.77, 2.72, 0.0], [-1.923, 2.72, 0.0], [-5.77, 1.36, 1.923], [-1.923, 1.36, 1.923], [-3.846, 0.0, 1.923], [0.0, 0.0, 1.923], [-3.846, 4.08, 3.846], [0.0, 4.08, 3.846], [-1.923, 2.72, 3.846], [-5.77, 2.72, 3.846], [-1.935, 1.371, 5.797], [-5.766, 1.345, 5.749], [-0.023, 0.003, 5.761], [-3.832, -0.007, 5.783], [-5.759, 2.79, 7.6], [-0.05, 4.03, 7.641], [-3.812, 4.094, 7.733], [-1.954, 2.654, 7.793], [-5.757, 1.337, 9.386], [-7.684, 0.038, 9.458], [-3.869, 5.433, 9.683], [-1.884, 1.402, 9.864], [-7.368, 4.284, 11.426], [-6.105, 2.266, 11.478], [-4.842, 4.452, 11.657], [-1.231, 2.484, 11.919], [-3.538, 2.64, 12.559], [-2.34, 5.26, 13.146], [-5.165, 0.916, 13.264], [-7.516, 1.637, 13.722], [-7.403, 4.614, 13.815], [-5.006, 3.353, 15.051], [-0.581, 3.218, 15.524], [-4.118, 0.611, 15.418], [-2.46, 4.598, 16.271], [-7.254, 0.534, 16.526], [-2.43, 1.913, 16.386], [-0.604, 3.34, 17.913], [-4.585, 0.58, 17.703], [-1.67, 0.578, 19.162], [-3.75, 3.304, 18.711], [-6.412, 1.944, 19.222], [-6.404, 4.696, 19.24], [-4.359, 0.622, 20.398], [-0.555, 3.31, 20.621], [-5.371, 3.302, 21.735], [-7.375, 0.596, 21.875], [-2.587, 4.577, 21.794], [-2.442, 1.853, 21.866], [-0.681, 3.334, 23.312], [-4.455, 0.586, 23.103]]}, "structure_relaxed_in_r2scan": {"lattice_angstrom": [[0.0, 5.44, 0.0], [-7.693, 0.0, 0.0], [2.369, 0.705, 37.643]], "species": ["Y", "Pt", "Pt", "Y", "Pt", "Pt", "Si", "Y", "Pt", "Si", "Si", "Si", "Si", "Si", "Si", "Si", "Si", "Si", "Si", "Si", "Si", "Si", "Si", "Si", "Si", "Si", "Si", "Si", "Si", "Si", "Si", "Si", "Si", "Si", "Si", "Si", "Si", "Si", "Si", "Si", "Si", "Si", "Si", "Si", "Si", "Si", "Si", "Si", "Si", "Si", "Si", "Si", "Si", "Si", "Si", "Pt", "Si", "Y", "Pt", "Si", "Pt", "Y", "Si", "Si", "Pt", "Y", "Pt", "Pt", "Pt", "Y", "Y", "Pt", "Pt", "Pt", "Pt", "Y", "Y", "Pt", "Pt", "Pt", "Pt"], "cartesian_positions_angstrom": [[-5.834, 2.557, -13.264], [-1.078, 4.031, -13.215], [-0.943, 1.346, -13.19], [-3.602, 5.433, -12.773], [-6.664, 5.271, -11.854], [-3.144, 2.538, -11.524], [-5.026, 3.851, -10.785], [-0.373, 3.087, -10.61], [-5.549, 1.691, -9.973], [-2.154, 1.222, -9.688], [-7.523, 0.342, -9.622], [-4.012, 5.385, -9.325], [-5.754, 2.668, -7.806], [-1.934, 2.718, -7.76], [-7.647, 4.148, -7.763], [-3.867, 4.01, -7.502], [-5.797, 1.378, -5.815], [-1.889, 1.378, -5.796], [-3.845, 0.051, -5.716], [0.001, -0.01, -5.776], [-3.846, 4.08, -3.846], [0.0, 4.08, -3.846], [-1.923, 2.72, -3.846], [-5.77, 2.72, -3.846], [-1.923, 1.36, -1.923], [-5.77, 1.36, -1.923], [0.0, 0.0, -1.923], [-3.846, 0.0, -1.923], [0.0, 4.08, 0.0], [-3.846, 4.08, 0.0], [-5.77, 2.72, 0.0], [-1.923, 2.72, 0.0], [-5.77, 1.36, 1.923], [-1.923, 1.36, 1.923], [-3.846, 0.0, 1.923], [0.0, 0.0, 1.923], [-3.846, 4.08, 3.846], [0.0, 4.08, 3.846], [-1.923, 2.72, 3.846], [-5.77, 2.72, 3.846], [-1.932, 1.379, 5.799], [-5.762, 1.353, 5.757], [-0.022, 0.008, 5.762], [-3.827, 0.001, 5.778], [-5.755, 2.807, 7.606], [-0.052, 4.044, 7.647], [-3.806, 4.109, 7.725], [-1.955, 2.659, 7.8], [-5.759, 1.363, 9.396], [-7.683, 0.055, 9.47], [-3.874, 5.446, 9.671], [-1.887, 1.425, 9.874], [-7.42, 4.278, 11.438], [-6.054, 2.297, 11.491], [-4.868, 4.475, 11.646], [-1.253, 2.476, 11.932], [-3.55, 2.662, 12.552], [-2.356, 5.3, 13.15], [-5.171, 0.916, 13.262], [-7.524, 1.622, 13.733], [-7.424, 4.589, 13.823], [-4.999, 3.362, 15.042], [-0.582, 3.191, 15.521], [-4.126, 0.612, 15.442], [-2.449, 4.59, 16.282], [-7.257, 0.52, 16.542], [-2.428, 1.91, 16.393], [-0.535, 3.315, 17.889], [-4.564, 0.538, 17.727], [-1.666, 0.564, 19.162], [-3.72, 3.29, 18.725], [-6.405, 1.923, 19.24], [-6.392, 4.676, 19.272], [-4.352, 0.648, 20.413], [-0.606, 3.293, 20.585], [-5.379, 3.267, 21.732], [-7.362, 0.572, 21.854], [-2.633, 4.513, 21.773], [-2.397, 1.782, 21.904], [-0.682, 3.358, 23.298], [-4.446, 0.558, 23.109]]}}, {"contact_face": "(100)", "contact_strains_percent": [0.6, -5.1], "area_angstrom2": 83.7, "formula": "Pt48Si104Y23", "electron_barrier_eV": 0.46, "hole_barrier_eV": 0.66, "interface_energy_J_per_m2": 0.06, "rough_electron_barriers_at_the_semiconductors_upper_and_lower_faces_from_the_field_in_its_middle_eV": [0.41, 0.52], "k_mesh": [4, 4, 1], "largest_force_eV_per_angstrom": 0.088, "relaxation_settled": true, "thickest_mixed_layer_angstrom": 3.2, "contact_atoms": 71, "contact_atoms_over_3.6_angstrom_from_the_semiconductors": 37, "structure_from_the_learned_potential": {"lattice_angstrom": [[-7.693, 0.0, 0.0], [-3.846, -10.879, 0.0], [2.176, 1.843, 40.178]], "species": ["Y", "Y", "Y", "Pt", "Pt", "Pt", "Pt", "Pt", "Pt", "Y", "Y", "Si", "Y", "Pt", "Pt", "Si", "Pt", "Si", "Pt", "Pt", "Si", "Si", "Si", "Pt", "Si", "Si", "Pt", "Y", "Si", "Si", "Si", "Si", "Si", "Si", "Si", "Si", "Si", "Si", "Si", "Si", "Si", "Si", "Si", "Si", "Si", "Si", "Si", "Si", "Si", "Si", "Si", "Si", "Si", "Si", "Si", "Si", "Si", "Si", "Si", "Si", "Si", "Si", "Si", "Si", "Si", "Si", "Si", "Si", "Si", "Si", "Si", "Si", "Si", "Si", "Si", "Si", "Si", "Si", "Si", "Si", "Si", "Si", "Si", "Si", "Si", "Si", "Si", "Si", "Si", "Si", "Si", "Si", "Si", "Si", "Si", "Si", "Si", "Si", "Si", "Si", "Si", "Si", "Si", "Si", "Si", "Si", "Si", "Si", "Si", "Si", "Si", "Si", "Si", "Si", "Si", "Si", "Y", "Si", "Si", "Pt", "Si", "Si", "Si", "Si", "Pt", "Pt", "Pt", "Y", "Pt", "Si", "Si", "Y", "Y", "Pt", "Pt", "Pt", "Pt", "Pt", "Pt", "Y", "Y", "Y", "Pt", "Pt", "Pt", "Pt", "Pt", "Pt", "Y", "Y", "Y", "Pt", "Pt", "Pt", "Pt", "Pt", "Pt", "Y", "Y", "Y", "Pt", "Pt", "Pt", "Pt", "Pt", "Pt", "Y", "Y", "Y", "Pt", "Pt", "Pt", "Pt", "Pt", "Pt"], "cartesian_positions_angstrom": [[-4.484, -9.639, -16.431], [-8.033, -5.756, -16.222], [-4.552, -2.295, -16.09], [-5.298, -7.021, -15.626], [-9.39, -10.466, -15.503], [-1.687, -3.17, -15.428], [-7.503, -1.305, -15.272], [-3.65, -4.94, -15.318], [-7.354, -8.786, -15.135], [-10.154, -7.563, -14.513], [-2.353, -0.701, -13.775], [-5.424, -8.548, -13.75], [-6.794, -3.654, -13.525], [-9.184, -4.984, -13.417], [-3.661, -10.055, -13.351], [-8.576, -9.777, -13.265], [-6.857, -6.641, -13.329], [-4.638, -5.692, -13.283], [-5.58, -1.164, -13.146], [-3.609, -3.263, -13.091], [-7.681, -1.143, -11.835], [-1.588, -3.021, -11.812], [-10.22, -8.646, -11.673], [-3.086, -6.391, -11.666], [-8.388, -6.541, -11.538], [-4.68, -2.19, -11.243], [-7.713, -9.04, -11.149], [-5.637, -7.036, -10.632], [-4.033, -0.337, -9.742], [-0.09, -0.137, -9.679], [-5.558, -3.898, -9.689], [-5.942, -9.763, -9.628], [-9.699, -9.656, -9.599], [-3.612, -5.287, -9.591], [-1.791, -3.82, -9.572], [-7.642, -5.243, -9.603], [-5.787, -8.236, -7.748], [-9.608, -8.16, -7.764], [-7.664, -6.777, -7.76], [-3.836, -6.795, -7.748], [-7.675, -1.347, -7.664], [-5.777, -2.739, -7.648], [-3.884, -1.358, -7.624], [-1.916, -2.625, -7.592], [-9.596, -9.47, -5.789], [-5.746, -9.511, -5.766], [-5.784, -4.113, -5.755], [-1.932, -4.105, -5.768], [-7.698, -5.468, -5.785], [-3.865, -5.468, -5.783], [-3.846, 0.039, -5.753], [0.038, 0.031, -5.764], [-7.693, -6.8, -3.846], [-3.846, -6.8, -3.846], [-3.846, -1.36, -3.846], [-7.693, -1.36, -3.846], [-5.77, -2.72, -3.846], [-1.923, -2.72, -3.846], [-5.77, -8.159, -3.846], [-9.616, -8.159, -3.846], [-5.77, -4.08, -1.923], [-1.923, -4.08, -1.923], [-5.77, -9.519, -1.923], [-9.616, -9.519, -1.923], [-3.846, 0.0, -1.923], [0.0, 0.0, -1.923], [-3.846, -5.44, -1.923], [-7.693, -5.44, -1.923], [-3.846, -1.36, 0.0], [-7.693, -1.36, 0.0], [-3.846, -6.8, 0.0], [-7.693, -6.8, 0.0], [-5.77, -8.159, 0.0], [-9.616, -8.159, 0.0], [-1.923, -2.72, 0.0], [-5.77, -2.72, 0.0], [-5.77, -9.519, 1.923], [-9.616, -9.519, 1.923], [-1.923, -4.08, 1.923], [-5.77, -4.08, 1.923], [-3.846, -5.44, 1.923], [-7.693, -5.44, 1.923], [0.0, 0.0, 1.923], [-3.846, 0.0, 1.923], [-3.846, -6.8, 3.846], [-7.693, -6.8, 3.846], [-7.693, -1.36, 3.846], [-3.846, -1.36, 3.846], [-1.923, -2.72, 3.846], [-5.77, -2.72, 3.846], [-9.616, -8.159, 3.846], [-5.77, -8.159, 3.846], [-1.944, -4.045, 5.832], [-5.77, -4.04, 5.764], [-9.617, -9.586, 5.716], [-5.76, -9.565, 5.751], [-0.008, -0.061, 5.801], [-3.827, -0.047, 5.81], [-7.692, -5.382, 5.741], [-3.875, -5.404, 5.76], [-9.643, -8.063, 7.46], [-7.688, -6.816, 7.571], [-5.806, -8.186, 7.636], [-3.902, -6.786, 7.65], [-5.726, -2.769, 7.737], [-7.663, -1.404, 7.782], [-3.869, -1.328, 7.836], [-1.921, -2.781, 7.891], [-9.702, -9.16, 9.451], [-3.818, -10.647, 9.492], [-5.737, -4.187, 9.619], [-5.877, -9.484, 9.602], [-7.547, -5.674, 9.588], [-7.965, -10.758, 9.768], [-3.747, -5.678, 9.734], [-1.817, -4.359, 9.851], [-1.902, -1.575, 10.758], [-10.337, -7.484, 11.057], [-6.703, -2.855, 11.331], [-4.809, -1.258, 11.656], [-7.097, -0.268, 11.769], [-7.035, -6.701, 11.694], [-5.585, -8.57, 11.743], [-1.728, -4.281, 12.555], [-3.43, -8.711, 12.867], [-9.079, -6.677, 12.908], [-6.924, -4.631, 13.052], [-8.259, -9.566, 13.099], [-5.296, -10.625, 13.196], [-5.132, -3.064, 13.303], [-3.176, -1.324, 13.393], [-4.393, -6.078, 13.364], [-7.938, -2.135, 14.187], [-3.087, -3.424, 14.505], [-6.88, -6.79, 14.888], [-10.677, -10.33, 14.997], [-4.989, -1.403, 15.089], [-5.026, -8.644, 15.152], [-8.785, -5.019, 15.15], [-9.841, -7.666, 15.741], [-5.959, -4.179, 16.0], [-2.344, -0.222, 16.052], [-7.103, -8.428, 16.981], [-3.173, -4.903, 16.883], [-7.028, -1.288, 16.965], [-5.048, -6.767, 17.008], [-1.387, -2.968, 16.84], [-8.918, -10.373, 17.021], [-8.066, -5.82, 17.928], [-4.151, -2.187, 17.935], [-4.052, -9.412, 17.898], [-9.016, -8.525, 18.942], [-5.078, -4.812, 18.86], [-1.304, -1.255, 18.888], [-3.15, -6.616, 18.976], [-7.156, -3.147, 18.868], [-7.022, -10.267, 18.948], [-2.216, -3.969, 19.927], [-6.102, -0.369, 19.911], [-6.052, -7.618, 19.828], [-3.216, -8.49, 20.903], [-6.963, -4.957, 20.81], [-3.209, -1.237, 20.884], [-8.912, -6.735, 20.949], [-5.206, -2.985, 20.84], [-5.096, -10.333, 20.843], [-4.191, -5.84, 21.82], [-8.003, -2.168, 21.92], [-7.933, -9.462, 21.837], [-5.149, -8.602, 22.868], [-8.786, -4.8, 22.799], [-5.054, -1.277, 22.958], [-6.926, -6.65, 22.872], [-3.205, -3.184, 22.702], [-10.898, -10.417, 22.775]]}, "structure_relaxed_in_r2scan": {"lattice_angstrom": [[-7.693, 0.0, 0.0], [-3.846, -10.879, 0.0], [2.194, 1.857, 40.205]], "species": ["Y", "Y", "Y", "Pt", "Pt", "Pt", "Pt", "Pt", "Pt", "Y", "Y", "Si", "Y", "Pt", "Pt", "Si", "Pt", "Si", "Pt", "Pt", "Si", "Si", "Si", "Pt", "Si", "Si", "Pt", "Y", "Si", "Si", "Si", "Si", "Si", "Si", "Si", "Si", "Si", "Si", "Si", "Si", "Si", "Si", "Si", "Si", "Si", "Si", "Si", "Si", "Si", "Si", "Si", "Si", "Si", "Si", "Si", "Si", "Si", "Si", "Si", "Si", "Si", "Si", "Si", "Si", "Si", "Si", "Si", "Si", "Si", "Si", "Si", "Si", "Si", "Si", "Si", "Si", "Si", "Si", "Si", "Si", "Si", "Si", "Si", "Si", "Si", "Si", "Si", "Si", "Si", "Si", "Si", "Si", "Si", "Si", "Si", "Si", "Si", "Si", "Si", "Si", "Si", "Si", "Si", "Si", "Si", "Si", "Si", "Si", "Si", "Si", "Si", "Si", "Si", "Si", "Si", "Si", "Y", "Si", "Si", "Pt", "Si", "Si", "Si", "Si", "Pt", "Pt", "Pt", "Y", "Pt", "Si", "Si", "Y", "Y", "Pt", "Pt", "Pt", "Pt", "Pt", "Pt", "Y", "Y", "Y", "Pt", "Pt", "Pt", "Pt", "Pt", "Pt", "Y", "Y", "Y", "Pt", "Pt", "Pt", "Pt", "Pt", "Pt", "Y", "Y", "Y", "Pt", "Pt", "Pt", "Pt", "Pt", "Pt", "Y", "Y", "Y", "Pt", "Pt", "Pt", "Pt", "Pt", "Pt"], "cartesian_positions_angstrom": [[-4.5, -9.667, -16.468], [-8.046, -5.76, -16.235], [-4.576, -2.308, -16.041], [-5.314, -7.045, -15.644], [-9.418, -10.493, -15.538], [-1.714, -3.199, -15.5], [-7.531, -1.326, -15.27], [-3.668, -4.966, -15.331], [-7.346, -8.821, -15.175], [-10.155, -7.567, -14.549], [-2.345, -0.744, -13.773], [-5.43, -8.581, -13.794], [-6.814, -3.671, -13.544], [-9.182, -5.023, -13.466], [-3.649, -10.055, -13.374], [-8.577, -9.831, -13.339], [-6.888, -6.735, -13.293], [-4.679, -5.734, -13.311], [-5.593, -1.193, -13.13], [-3.599, -3.282, -13.077], [-7.703, -1.139, -11.842], [-1.568, -3.054, -11.792], [-10.291, -8.626, -11.693], [-3.132, -6.373, -11.67], [-8.432, -6.429, -11.538], [-4.652, -2.199, -11.236], [-7.794, -8.952, -11.285], [-5.664, -6.981, -10.617], [-3.993, -0.368, -9.709], [-0.074, -0.13, -9.699], [-5.529, -3.879, -9.672], [-5.954, -9.757, -9.753], [-9.663, -9.652, -9.64], [-3.573, -5.281, -9.571], [-1.795, -3.784, -9.541], [-7.643, -5.186, -9.597], [-5.786, -8.276, -7.798], [-9.592, -8.166, -7.795], [-7.65, -6.781, -7.779], [-3.832, -6.807, -7.762], [-7.67, -1.328, -7.664], [-5.784, -2.745, -7.624], [-3.9, -1.366, -7.594], [-1.915, -2.607, -7.563], [-9.592, -9.457, -5.795], [-5.748, -9.507, -5.778], [-5.784, -4.121, -5.746], [-1.928, -4.116, -5.767], [-7.692, -5.481, -5.789], [-3.863, -5.482, -5.79], [-3.848, 0.044, -5.743], [0.042, 0.041, -5.766], [-7.693, -6.8, -3.846], [-3.846, -6.8, -3.846], [-3.846, -1.36, -3.846], [-7.693, -1.36, -3.846], [-5.77, -2.72, -3.846], [-1.923, -2.72, -3.846], [-5.77, -8.159, -3.846], [-9.616, -8.159, -3.846], [-5.77, -4.08, -1.923], [-1.923, -4.08, -1.923], [-5.77, -9.519, -1.923], [-9.616, -9.519, -1.923], [-3.846, 0.0, -1.923], [0.0, 0.0, -1.923], [-3.846, -5.44, -1.923], [-7.693, -5.44, -1.923], [-3.846, -1.36, 0.0], [-7.693, -1.36, 0.0], [-3.846, -6.8, 0.0], [-7.693, -6.8, 0.0], [-5.77, -8.159, 0.0], [-9.616, -8.159, 0.0], [-1.923, -2.72, 0.0], [-5.77, -2.72, 0.0], [-5.77, -9.519, 1.923], [-9.616, -9.519, 1.923], [-1.923, -4.08, 1.923], [-5.77, -4.08, 1.923], [-3.846, -5.44, 1.923], [-7.693, -5.44, 1.923], [0.0, 0.0, 1.923], [-3.846, 0.0, 1.923], [-3.846, -6.8, 3.846], [-7.693, -6.8, 3.846], [-7.693, -1.36, 3.846], [-3.846, -1.36, 3.846], [-1.923, -2.72, 3.846], [-5.77, -2.72, 3.846], [-9.616, -8.159, 3.846], [-5.77, -8.159, 3.846], [-1.944, -4.042, 5.828], [-5.771, -4.03, 5.763], [-9.626, -9.586, 5.714], [-5.766, -9.557, 5.753], [-0.018, -0.062, 5.801], [-3.83, -0.044, 5.819], [-7.688, -5.379, 5.743], [-3.878, -5.401, 5.756], [-9.649, -8.048, 7.441], [-7.688, -6.804, 7.581], [-5.805, -8.185, 7.638], [-3.91, -6.769, 7.65], [-5.729, -2.769, 7.744], [-7.671, -1.408, 7.783], [-3.883, -1.311, 7.858], [-1.935, -2.792, 7.893], [-9.715, -9.12, 9.444], [-3.819, -10.632, 9.479], [-5.772, -4.196, 9.614], [-5.896, -9.48, 9.605], [-7.565, -5.692, 9.618], [-8.017, -10.74, 9.813], [-3.756, -5.653, 9.734], [-1.816, -4.335, 9.867], [-1.902, -1.542, 10.75], [-10.352, -7.457, 11.065], [-6.699, -2.828, 11.319], [-4.828, -1.192, 11.743], [-7.089, -0.281, 11.742], [-7.013, -6.714, 11.724], [-5.576, -8.588, 11.732], [-1.72, -4.328, 12.632], [-3.404, -8.726, 12.868], [-9.088, -6.7, 12.92], [-6.922, -4.593, 13.043], [-8.143, -9.499, 13.272], [-5.225, -10.652, 13.213], [-5.093, -3.085, 13.274], [-3.134, -1.317, 13.419], [-4.423, -6.122, 13.332], [-7.868, -2.114, 14.237], [-3.07, -3.448, 14.483], [-6.867, -6.81, 14.829], [-10.643, -10.322, 15.01], [-4.942, -1.418, 15.088], [-5.027, -8.686, 15.169], [-8.755, -5.027, 15.173], [-9.852, -7.633, 15.734], [-5.926, -4.201, 15.986], [-2.323, -0.238, 16.086], [-7.133, -8.397, 16.947], [-3.146, -4.905, 16.898], [-6.98, -1.318, 16.957], [-5.048, -6.768, 16.997], [-1.373, -2.961, 16.833], [-8.883, -10.402, 17.029], [-8.072, -5.829, 17.94], [-4.12, -2.21, 17.931], [-4.018, -9.405, 17.869], [-9.016, -8.547, 18.95], [-5.063, -4.804, 18.863], [-1.251, -1.221, 18.87], [-3.139, -6.604, 18.993], [-7.167, -3.181, 18.848], [-6.982, -10.256, 18.925], [-2.201, -3.987, 19.953], [-6.103, -0.381, 19.894], [-6.033, -7.628, 19.806], [-3.238, -8.497, 20.892], [-6.967, -4.998, 20.787], [-3.216, -1.298, 20.818], [-8.907, -6.776, 20.985], [-5.27, -2.979, 20.876], [-5.11, -10.35, 20.862], [-4.222, -5.846, 21.847], [-8.017, -2.154, 21.952], [-7.899, -9.485, 21.829], [-5.153, -8.63, 22.882], [-8.784, -4.794, 22.785], [-4.993, -1.247, 22.978], [-6.918, -6.64, 22.896], [-3.211, -3.204, 22.691], [-10.856, -10.426, 22.746]]}}, {"contact_face": "(100)", "contact_strains_percent": [6.7, 0.6], "area_angstrom2": 62.8, "formula": "Pt28Si75Y12", "electron_barrier_eV": 0.68, "hole_barrier_eV": 0.44, "interface_energy_J_per_m2": -0.1, "rough_electron_barriers_at_the_semiconductors_upper_and_lower_faces_from_the_field_in_its_middle_eV": [0.78, 0.58], "k_mesh": [6, 2, 1], "largest_force_eV_per_angstrom": 0.084, "relaxation_settled": true, "thickest_mixed_layer_angstrom": 2.3, "contact_atoms": 40, "contact_atoms_over_3.6_angstrom_from_the_semiconductors": 15, "structure_from_the_learned_potential": {"lattice_angstrom": [[0.0, 5.44, 0.0], [-11.539, 0.0, 0.0], [2.263, -0.626, 35.214]], "species": ["Y", "Y", "Pt", "Pt", "Pt", "Pt", "Y", "Y", "Si", "Si", "Pt", "Pt", "Si", "Si", "Si", "Pt", "Si", "Si", "Si", "Si", "Si", "Si", "Si", "Si", "Si", "Si", "Si", "Si", "Si", "Si", "Si", "Si", "Si", "Si", "Si", "Si", "Si", "Si", "Si", "Si", "Si", "Si", "Si", "Si", "Si", "Si", "Si", "Si", "Si", "Si", "Si", "Si", "Si", "Si", "Si", "Si", "Si", "Si", "Si", "Si", "Si", "Si", "Si", "Si", "Si", "Si", "Si", "Si", "Si", "Si", "Si", "Si", "Si", "Si", "Si", "Si", "Si", "Si", "Si", "Si", "Si", "Si", "Pt", "Pt", "Si", "Si", "Pt", "Pt", "Pt", "Si", "Y", "Y", "Si", "Pt", "Pt", "Pt", "Pt", "Y", "Y", "Pt", "Pt", "Pt", "Pt", "Y", "Y", "Pt", "Pt", "Pt", "Pt", "Y", "Y", "Pt", "Pt", "Pt", "Pt"], "cartesian_positions_angstrom": [[-5.082, 1.447, -14.976], [-11.027, 1.139, -14.716], [-9.547, 3.918, -13.81], [-6.572, 4.046, -13.877], [-3.672, 4.02, -13.656], [-0.888, 3.897, -13.497], [-8.012, 1.283, -12.853], [-2.29, 1.199, -12.579], [-5.192, 5.424, -12.459], [-10.82, 2.653, -12.165], [-10.686, 0.306, -11.86], [-5.221, 2.241, -11.887], [-6.806, 3.94, -11.463], [-1.209, 3.644, -11.025], [-3.603, 3.9, -11.23], [-9.036, 3.631, -10.941], [-9.509, 1.438, -9.955], [-5.727, 1.362, -9.718], [-0.21, -0.075, -9.682], [-7.659, 5.394, -9.613], [-1.891, 1.534, -9.559], [-3.792, 5.517, -9.515], [-9.634, 2.656, -7.832], [-5.766, 2.74, -7.761], [-11.495, 4.097, -7.701], [-7.716, 4.059, -7.687], [-1.904, 2.779, -7.602], [-3.831, 4.104, -7.638], [-1.907, 1.343, -5.748], [-9.61, 1.376, -5.806], [-5.78, 1.384, -5.803], [0.031, 0.0, -5.769], [-7.698, 0.0, -5.768], [-3.858, 0.027, -5.74], [0.0, 4.08, -3.846], [-7.693, 4.08, -3.846], [-3.846, 4.08, -3.846], [-9.616, 2.72, -3.846], [-5.77, 2.72, -3.846], [-1.923, 2.72, -3.846], [-9.616, 1.36, -1.923], [-5.77, 1.36, -1.923], [-1.923, 1.36, -1.923], [-7.693, 0.0, -1.923], [-3.846, 0.0, -1.923], [0.0, 0.0, -1.923], [-7.693, 4.08, 0.0], [-3.846, 4.08, 0.0], [0.0, 4.08, 0.0], [-5.77, 2.72, 0.0], [-1.923, 2.72, 0.0], [-9.616, 2.72, 0.0], [-5.77, 1.36, 1.923], [-1.923, 1.36, 1.923], [-9.616, 1.36, 1.923], [-3.846, 0.0, 1.923], [0.0, 0.0, 1.923], [-7.693, 0.0, 1.923], [-3.846, 4.08, 3.846], [0.0, 4.08, 3.846], [-7.693, 4.08, 3.846], [-1.923, 2.72, 3.846], [-9.616, 2.72, 3.846], [-5.77, 2.72, 3.846], [-1.918, 1.357, 5.763], [-9.622, 1.341, 5.747], [-5.778, 1.367, 5.785], [-0.014, -0.013, 5.785], [-7.696, -0.008, 5.792], [-3.843, 0.001, 5.768], [-3.814, 4.022, 7.656], [-9.641, 2.729, 7.632], [-1.888, 2.652, 7.736], [-5.792, 2.751, 7.702], [-11.547, 4.085, 7.734], [-7.737, 4.104, 7.758], [-3.85, -0.03, 9.535], [-1.844, 1.254, 9.68], [-9.76, 1.56, 9.647], [-5.764, 1.355, 9.609], [-7.774, 0.126, 9.652], [-11.415, 5.268, 9.809], [-1.832, 3.096, 11.195], [-10.444, 3.343, 11.203], [-4.153, 3.776, 11.249], [-8.15, 3.472, 11.452], [-6.028, 2.405, 11.673], [-6.493, 5.156, 11.738], [-0.582, 5.27, 12.311], [-0.369, 2.115, 12.83], [-3.397, 1.14, 12.624], [-9.217, 0.679, 12.502], [-2.29, 4.024, 13.501], [-10.234, 3.092, 14.158], [-7.554, 3.438, 13.808], [-4.711, 3.962, 13.609], [-1.345, 2.697, 15.185], [-6.328, 0.878, 14.53], [-0.056, 0.175, 15.114], [-3.908, 2.126, 15.492], [-8.548, 2.142, 16.012], [-3.098, 4.98, 15.609], [-8.724, 4.864, 15.747], [-5.918, 3.597, 16.642], [0.512, 3.156, 17.172], [-1.395, 0.703, 17.616], [-7.184, 0.617, 17.716], [-4.307, 0.671, 17.718], [-9.986, 0.57, 17.846], [-2.791, 3.459, 18.094], [-8.318, 3.301, 18.744], [0.035, 4.647, 19.657], [-5.785, 4.763, 19.584], [-0.015, 1.892, 19.753], [-5.733, 2.028, 19.527]]}, "structure_relaxed_in_r2scan": {"lattice_angstrom": [[0.0, 5.44, 0.0], [-11.539, 0.0, 0.0], [2.287, -0.61, 35.194]], "species": ["Y", "Y", "Pt", "Pt", "Pt", "Pt", "Y", "Y", "Si", "Si", "Pt", "Pt", "Si", "Si", "Si", "Pt", "Si", "Si", "Si", "Si", "Si", "Si", "Si", "Si", "Si", "Si", "Si", "Si", "Si", "Si", "Si", "Si", "Si", "Si", "Si", "Si", "Si", "Si", "Si", "Si", "Si", "Si", "Si", "Si", "Si", "Si", "Si", "Si", "Si", "Si", "Si", "Si", "Si", "Si", "Si", "Si", "Si", "Si", "Si", "Si", "Si", "Si", "Si", "Si", "Si", "Si", "Si", "Si", "Si", "Si", "Si", "Si", "Si", "Si", "Si", "Si", "Si", "Si", "Si", "Si", "Si", "Si", "Pt", "Pt", "Si", "Si", "Pt", "Pt", "Pt", "Si", "Y", "Y", "Si", "Pt", "Pt", "Pt", "Pt", "Y", "Y", "Pt", "Pt", "Pt", "Pt", "Y", "Y", "Pt", "Pt", "Pt", "Pt", "Y", "Y", "Pt", "Pt", "Pt", "Pt"], "cartesian_positions_angstrom": [[-5.089, 1.446, -14.959], [-11.065, 1.139, -14.717], [-9.544, 3.957, -13.799], [-6.63, 4.036, -13.858], [-3.7, 4.046, -13.686], [-0.883, 3.958, -13.544], [-8.028, 1.324, -12.888], [-2.353, 1.228, -12.62], [-5.237, 5.397, -12.442], [-10.848, 2.679, -12.193], [-10.655, 0.324, -11.837], [-5.231, 2.232, -11.894], [-6.842, 3.915, -11.454], [-1.211, 3.606, -11.013], [-3.598, 3.893, -11.264], [-9.078, 3.619, -10.926], [-9.468, 1.43, -9.955], [-5.702, 1.375, -9.702], [-0.201, -0.113, -9.679], [-7.622, 5.394, -9.614], [-1.853, 1.523, -9.561], [-3.768, 5.523, -9.535], [-9.625, 2.644, -7.823], [-5.753, 2.74, -7.755], [-11.493, 4.081, -7.689], [-7.705, 4.061, -7.682], [-1.898, 2.766, -7.597], [-3.813, 4.103, -7.646], [-1.906, 1.336, -5.745], [-9.608, 1.372, -5.802], [-5.775, 1.381, -5.802], [0.035, -0.004, -5.766], [-7.696, -0.004, -5.768], [-3.855, 0.023, -5.746], [0.0, 4.08, -3.846], [-7.693, 4.08, -3.846], [-3.846, 4.08, -3.846], [-9.616, 2.72, -3.846], [-5.77, 2.72, -3.846], [-1.923, 2.72, -3.846], [-9.616, 1.36, -1.923], [-5.77, 1.36, -1.923], [-1.923, 1.36, -1.923], [-7.693, 0.0, -1.923], [-3.846, 0.0, -1.923], [0.0, 0.0, -1.923], [-7.693, 4.08, 0.0], [-3.846, 4.08, 0.0], [0.0, 4.08, 0.0], [-5.77, 2.72, 0.0], [-1.923, 2.72, 0.0], [-9.616, 2.72, 0.0], [-5.77, 1.36, 1.923], [-1.923, 1.36, 1.923], [-9.616, 1.36, 1.923], [-3.846, 0.0, 1.923], [0.0, 0.0, 1.923], [-7.693, 0.0, 1.923], [-3.846, 4.08, 3.846], [0.0, 4.08, 3.846], [-7.693, 4.08, 3.846], [-1.923, 2.72, 3.846], [-9.616, 2.72, 3.846], [-5.77, 2.72, 3.846], [-1.922, 1.356, 5.759], [-9.626, 1.335, 5.744], [-5.788, 1.369, 5.794], [-0.016, -0.016, 5.784], [-7.699, -0.009, 5.792], [-3.85, 0.004, 5.775], [-3.823, 4.024, 7.663], [-9.645, 2.717, 7.626], [-1.898, 2.649, 7.72], [-5.801, 2.756, 7.715], [-11.55, 4.077, 7.725], [-7.754, 4.104, 7.758], [-3.852, -0.016, 9.543], [-1.835, 1.256, 9.66], [-9.807, 1.544, 9.629], [-5.782, 1.346, 9.624], [-7.814, 0.159, 9.621], [-11.432, 5.245, 9.802], [-1.799, 3.06, 11.215], [-10.42, 3.315, 11.206], [-4.091, 3.746, 11.241], [-8.138, 3.455, 11.447], [-6.007, 2.464, 11.684], [-6.522, 5.218, 11.673], [-0.57, 5.246, 12.329], [-0.35, 2.104, 12.868], [-3.388, 1.119, 12.607], [-9.231, 0.652, 12.532], [-2.296, 4.025, 13.511], [-10.21, 3.181, 14.12], [-7.505, 3.536, 13.805], [-4.695, 3.971, 13.609], [-1.315, 2.71, 15.172], [-6.314, 0.909, 14.494], [-0.066, 0.179, 15.139], [-3.888, 2.108, 15.494], [-8.557, 2.118, 15.951], [-3.072, 4.97, 15.634], [-8.709, 4.832, 15.785], [-5.9, 3.617, 16.598], [0.547, 3.154, 17.16], [-1.406, 0.722, 17.62], [-7.178, 0.636, 17.698], [-4.306, 0.66, 17.724], [-9.984, 0.592, 17.826], [-2.76, 3.486, 18.118], [-8.298, 3.312, 18.734], [0.026, 4.652, 19.613], [-5.795, 4.77, 19.562], [0.001, 1.908, 19.752], [-5.738, 2.034, 19.504]]}}], "notes_on_the_results": {"notes": ["in all of its cells the two crystals have mixed, so the interface isn't abrupt: the barrier there is that of the mixed layer found, and not of the contact's own crystal and face, and the interface energy includes the heat of that reaction, as far as this thin cell and short search let it go", "the search could add or remove atoms at the chemical potentials given, as if from a reservoir, and the interface energy includes what that gained; had the two crystals been their only source, with pure elements left over, the same cells would give 0.17 J/m², or less if those elements reacted in turn"]}, "run_times": ["structure search with the learned potential PET-MAD, 4 runs (81 to 175 atoms): 305 to 692 s each on 16 vCPUs (AMD EPYC, Intel Xeon).", "r²SCAN relaxation in our DFT code, 3 runs (81 to 175 atoms): 67 to 236 s each on 16 vCPUs (AMD EPYC).", "r²SCAN single point in our DFT code (81 atoms): 214 s on 16 vCPUs (AMD EPYC).", "r²SCAN single point in our DFT code, 2 runs (115 to 175 atoms): 86 to 367 s each on 16 vCPUs (AMD EPYC)."]}